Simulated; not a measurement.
{"formula": "CuAlTeSe", "space_group": "Cc", "property": "Pockels effect", "method": {"name": "r²SCAN perturbation theory for χ⁽²⁾, the Raman tensors, the Born charges and the vibrations at Γ, in a clamped cell at 0 K and at low optical frequency", "program": "The DFT code, with our own scripts for combining those by Veithen, Gonze and Ghosez's formula", "known_error": "In our tests on ten bulk crystals with gaps over 1.5 eV in r²SCAN, a main entry was typically 16% from the measured one and 0.6 to 1.3 times it, but three or four times off against films of AlN and GaN, and other entries were rougher."}, "notes": ["r is in Voigt's notation, with x along a, y along b and z normal to both. Symmetry gives the entries that aren't listed, and all change sign in the inverted crystal.", "Each largest value is over all polarisations of the light and directions of the field. The field's sense, which isn't given, is the one that makes r positive, and its parts' signs follow that.", "A field E changes the refractive index n by −n³rE/2.", "Copper's filled 3d levels lie too high in r²SCAN, which often makes the gap far too narrow, so the electrons' response may be several times too large.", "The electrons' and the ions' parts are given for the six largest entries only.", "The values leave out spin–orbit coupling.", "The remaining notes are on the crystal's structure and ground state.", "r²SCAN puts Cu's and Ag's filled d levels too high, so such a compound's gap is typically 0.6 to 1.1 eV too narrow, and can close."], "structure": {"cell": {"a": 8.228, "b": 8.225, "c": 7.037, "beta": 124.99}, "sites": [["Cu", "4a", 0, 0.1375, 0], ["Al", "4a", 0.0245, 0.3869, 0.499], ["Te", "4a", 0.1355, 0.1218, 0.7498], ["Se", "4a", 0.1385, 0.3758, 0.2491]], "relaxed_in": "r²SCAN", "starting_structure": "a calculated one from the Open Quantum Materials Database"}, "values": {"largest_r_pm_per_V": 2.77, "largest_n3r_pm_per_V": 60.5, "largest_n3r_over_the_permittivity_along_the_field_pm_per_V": 6.17, "of_the_largest_r": {"light_polarised": "at θ = 52° from z and φ = 0° from x", "field": "at θ = 49° from z and φ = 0° from x", "electrons_part_pm_per_V": 1.98, "ions_part_pm_per_V": 0.79, "clamped_permittivity_along_the_field": 9.81, "vibrations_that_give_most": [{"frequency_cm-1": 184, "part_pm_per_V": 0.51, "kinetic_energy": "62% on Se and 36% on Cu"}, {"frequency_cm-1": 163, "part_pm_per_V": 0.28, "kinetic_energy": "69% on Se and 21% on Te"}]}, "r_pm_per_V": {"r42": -1.57, "r51": 1.5, "r23": -1.39, "r13": 1.35, "r53": 1.05, "r31": 0.68, "r11": 0.62, "r62": 0.44, "r21": 0.28, "r33": -0.12}, "electrons_parts_pm_per_V": {"r42": -1.09, "r51": 1.02, "r23": -1.1, "r13": 1.03, "r53": 0.74, "r31": 0.74}, "ions_parts_pm_per_V": {"r42": -0.47, "r51": 0.47, "r23": -0.3, "r13": 0.32, "r53": 0.31, "r31": -0.07}, "refractive_indices_for_light_polarised": {"at θ = 51° from z and φ = 0° from x": 2.796, "along b": 2.807, "at θ = 39° from z and φ = 180° from x": 2.815}}, "ground_state": {"method": "r²SCAN", "program": "dft", "energy_above_hull_meV_per_atom": 16, "magnetic_order": "none"}, "notes_on_the_results": {"notes": ["The electrons' response keeps r²SCAN's own gap, which is about 1.5 eV on its k-mesh, though a mesh can miss the band edges. The cell is clamped, as above its acoustic resonances, so the part that a piezoelectric strain adds is left out.", "The product n³r is largest for about the same light and field as r.", "The ratio of n³r to the clamped permittivity along the field is largest for about the same light and field as r."]}, "run_times": {"this_property": ["r²SCAN DFPT Raman tensors and χ⁽²⁾ with their ground state (8 atoms, 4×4×4 k-mesh, 448-point k-mesh for the density and further k-points of its own for the field's response): 7.2 min on 16 vCPUs (AMD EPYC).", "r²SCAN DFPT Γ-point phonons, permittivity and Born charges with their ground state (8 atoms, 75 k-points, 320-point k-mesh for the density and further k-points of its own for the field's response): 83 s on 16 vCPUs (AMD EPYC).", "Together these used 2.3 vCPU-hours."]}}